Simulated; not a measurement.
{"formula": "K2NdErTe4", "space_group": "P2/m", "property": "effective masses", "method": {"name": "r²SCAN+rVV10 without spin–orbit coupling or phonons, as the bare bands' conductivity masses, averaged over each edge's carriers at 300 K", "program": "Our DFT code and BoltzTraP2 26.3.1", "known_error": "We have no test with 4f electrons in the core, and in our tests against HSE06 with spin–orbit coupling, r²SCAN's mean masses were 8% off for the electrons of 12 semiconductors and 13% off for the holes of nine, which were mostly too light."}, "notes": ["A carrier's mass is the harmonic mean over directions.", "The distance to the next band is the least at one k-point, among the states within 0.1 eV of the edge.", "Spin–orbit coupling on its heavy atoms can change the masses markedly.", "Real 4f levels, which are left out, can lie within the gap, and then take the place of a band edge.", "Spin–orbit coupling splits a degenerate valence top, and can make the holes' density-of-states mass lighter.", "Coordinates of k are in the reciprocal axes of the conventional cell.", "The remaining notes are on the crystal's structure and ground state.", "Nd and Er are calculated as trivalent, with their 4f electrons held in the core, so those moments and levels are left out. Their PAW files are pslibrary's, regenerated with an added f projector that was set by agreement with VASP.", "The gap in r²SCAN+rVV10 is typically 20 to 30% too narrow, by our tests.", "With spin–orbit coupling a gap in r²SCAN+rVV10 is usually too narrow, so it needn't be nearer the real one than the gap without.", "The ground state's values with spin–orbit coupling are our DFT code's without it, plus the changes that VASP finds in r²SCAN, since our DFT code can't add it with our PAW files that hold 4f electrons in the core."], "caution": "The crystal's structure or ground state is in some doubt; see the notes after the results.", "values": {"electron_mass_mₑ": 0.51, "electron_masses_by_direction_mₑ": {"along b": 0.4, "at 4° from a": 0.48, "at 4° from the normal to the ab plane": 0.8}, "electron_density_of_states_mass_mₑ": 0.97, "effective_density_of_conduction_states_at_300_K_per_cm3": 2.4e+19, "conduction_bottom_at": "zone-boundary point k = (0.5, 0.5, −0.5)", "distance_to_the_next_conduction_band_eV": 0.03, "hole_mass_mₑ": 0.52, "hole_masses_by_direction_mₑ": {"along a": 0.38, "along b": 0.38, "normal to the ab plane": 2.1}, "hole_density_of_states_mass_mₑ": 1.0, "effective_density_of_valence_states_at_300_K_per_cm3": 2.5e+19, "valence_top_at": "Γ", "distance_to_the_next_valence_band_eV": 0.0}, "structure": {"cell": {"a": 7.804, "b": 4.5, "c": 8.513, "beta": 107.76}, "sites": [["K", "1a", 0, 0, 0], ["K", "1e", 0.5, 0.5, 0], ["Nd", "1f", 0, 0.5, 0.5], ["Er", "1g", 0.5, 0, 0.5], ["Te", "2m", 0.2475, 0, 0.7161], ["Te", "2n", 0.2714, 0.5, 0.2885]], "relaxed_in": "r²SCAN+rVV10", "starting_structure": "a calculated one from the Alexandria database"}, "ground_state": {"method": "r²SCAN+rVV10", "program": "our DFT code", "energy_above_hull_meV_per_atom": 5, "magnetic_order_without_4f_moments": "none"}, "notes_on_the_results": {"notes": ["The conduction band comes within 0.02 eV of its bottom at Γ too.", "Two bands meet at the valence top, to within 5 meV.", "The remaining notes are on the crystal's structure and ground state.", "The ground state's band edges weren't searched for again with spin–orbit coupling, so its gap with that may be too wide."]}, "run_times": {"this_property": ["Our DFT code, r²SCAN+rVV10 single point with band energies, 6 runs (8 atoms, 32 k-points): from 6 s (bands at 63 k-points) to 19 s (bands at 320 k-points) on 16 vCPUs (Intel Xeon), summing to 78 s.", "BoltzTraP2, band interpolation and Boltzmann transport (8 atoms, 5 bands, 639 irreducible k-points): 28 s on 4 vCPUs (Intel Xeon).", "Together these used 23 vCPU-minutes."]}}